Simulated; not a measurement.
{"formula": "BaPdSn", "space_group": "P2_1/c", "property": "orbital make-up of the electronic states", "method": {"name": "r²SCAN, with Löwdin's projections of the states", "program": "our DFT code", "known_error": "In our tests on 61 crystals, our DFT code and VASP agreed within 0.05 eV on a centre and 1 point on a share nine times in ten, but another choice of orbitals often changes a share by 10 to 60% of itself, and typically moves a centre by 0.1 eV, or by 0.3 for an early metal's d and 0.7 for a metal's p."}, "notes": ["Our DFT code projects the states on free atoms' orbitals, made orthogonal by Löwdin's method, and our own script averages over energy, so counts and shares are approximate.", "A shell's centre is the mean energy of the middle 80% of its filled states, over all its element's atoms, and its marks are the means around their 10% and 90% points. Its count includes its share of the bonds, so a formally empty shell has one too.", "Energies are from the Fermi level, and states are counted down to −12 eV, or −17 for Ba 5p, Sn 5s and Sn 5p. A shell may have gaps between its marks, so its centre is a mean and needn't be a level. Weight in a distant band can pull a mark far out, and the centre too.", "Densities of states are of both spins, and are converged to about 5%, except beside narrow peaks and in dips. Those at the Fermi level are averaged over about 0.1 eV, so beside a steep edge they take in its tail.", "The rest of the states lies in shells that aren't named, such as most elements' outer s, or in no orbital, as between the atoms. Most metals' empty p shells aren't projected on, so their neighbours' counts and shares take in part of that weight.", "The empty d shell of Ba is projected on for the shares, and not for the counts.", "The d shell of Ba is wide enough to take in part of the neighbours' states, so its weight at the Fermi level can be too high.", "These states are calculated without spin–orbit coupling, which would split Ba 5p and Sn 5p."], "structure": {"cell": {"a": 6.839, "b": 7.072, "c": 8.575, "beta": 122.19}, "sites": [["Ba", "4e", 0.2127, 0.1401, 0.4138], ["Pd", "4e", 0.3807, 0.6024, 0.3263], ["Sn", "4e", 0.2607, 0.6293, 0.5753]], "relaxed_in": "r²SCAN", "starting_structure": "a calculated one from the Open Quantum Materials Database"}, "values": {"filled_shells": {"Ba 5p": {"electrons_per_atom": 6.0, "centre_eV": -13.95, "lower_mark_eV": -14.2, "upper_mark_eV": -13.6}, "Pd 4d": {"electrons_per_atom": 9.5, "centre_eV": -3.08, "lower_mark_eV": -4.0, "upper_mark_eV": -2.2}, "Sn 5s": {"electrons_per_atom": 1.6, "centre_eV": -7.28, "lower_mark_eV": -8.1, "upper_mark_eV": -3.1}, "Sn 5p": {"electrons_per_atom": 3.3, "centre_eV": -2.07, "lower_mark_eV": -4.4, "upper_mark_eV": -0.5}}, "states_at_the_fermi_level_per_eV_per_atom": 0.22, "mean_states_per_eV_per_atom_in_ranges_from_the_fermi_level": {"−1.5 to 0 eV": 0.53, "−0.3 to 0 eV": 0.29, "0 to 0.3 eV": 0.23, "0 to 1.5 eV": 0.52}, "shares_at_the_fermi_level_percent": {"Sn 5p": 43, "Ba 5d": 28, "Pd 4d": 15, "Sn 5s": 3, "the rest": 10}, "states_at_the_fermi_level_per_eV_per_atom_of_its_element": {"Ba 5d": 0.19, "Pd 4d": 0.1, "Sn 5s": 0.023, "Sn 5p": 0.29}}, "ground_state": {"method": "r²SCAN", "program": "our DFT code", "energy_above_hull_meV_per_atom": 0, "magnetic_order": "none"}, "notes_on_the_results": {"notes": ["Within 1.5 eV of the Fermi level the density of states, per eV and atom and averaged over about 0.1 eV, is highest (0.82) at −0.95 eV. It stays above half of that from −1.58 to −0.28 eV, which reaches beyond those 1.5 eV. Within 1.5 eV of the Fermi level it is lowest (0.20) at +0.05 eV."]}, "run_times": {"this_property": ["Our DFT code, r²SCAN single point with density of states, 2 runs (12 atoms, 150 k-points, 900-point k-mesh for the density of states): 66 to 87 s each on 16 vCPUs (AMD EPYC).", "Of these, the runs added for the analysis of the shells (methods run: r²SCAN) used 23 vCPU-minutes.", "Of these, the runs added for the analysis of the Fermi level (methods run: r²SCAN) used 18 vCPU-minutes.", "A calculation may also rest on runs that weren't added for it."]}}